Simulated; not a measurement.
{"formula": "NbRh4Zn3", "space_group": "P4/mmm", "property": "electric field gradients and quadrupole couplings", "method": {"name": "r²SCAN", "program": "dft", "known_error": "In our tests on 74 crystals, 83 quadrupole couplings of various elements lay typically 10% from the measured ones, and within 25% four times in five, though small ones can be far off."}, "notes": ["The gradients are for atoms at rest. Vzz is the tensor's principal value of largest size. A coupling is the size of eQVzz/h, for the isotope's tabulated quadrupole moment Q (Stone, IAEA, INDC(NDS)-0833, 2021). A site's number counts its element's sites in the structure's order."], "caution": "Some of these results are doubtful; see the notes after them.", "structure": {"cell": {"a": 4.262, "c": 6.119}, "sites": [["Nb", "1a", 0, 0, 0], ["Rh", "4i", 0, 0.5, 0.2541], ["Zn", "1b", 0, 0, 0.5], ["Zn", "1c", 0.5, 0.5, 0], ["Zn", "1d", 0.5, 0.5, 0.5]], "relaxed_in": "r²SCAN", "starting_structure": "a calculated one from the Alexandria database"}, "values": {"sites": {"Nb": {"Vzz_1e21_V_per_m2": -0.2, "asymmetry": 0.0, "Vzz_axis": "along c", "isotope": "93Nb", "quadrupole_coupling_size_MHz": 1.55, "highest_NQR_line_MHz": 0.259}, "Rh": {"Vzz_1e21_V_per_m2": -3.85, "asymmetry": 0.61}, "Zn1": {"Vzz_1e21_V_per_m2": -0.8, "asymmetry": 0.0, "isotope": "67Zn", "quadrupole_coupling_size_MHz": 2.37, "highest_NQR_line_MHz": 0.712}, "Zn2": {"Vzz_1e21_V_per_m2": 0.53, "asymmetry": 0.0, "isotope": "67Zn", "quadrupole_coupling_size_MHz": 1.57, "highest_NQR_line_MHz": 0.471}, "Zn3": {"Vzz_1e21_V_per_m2": -0.28, "asymmetry": 0.0, "isotope": "67Zn", "quadrupole_coupling_size_MHz": 0.827, "highest_NQR_line_MHz": 0.248}}}, "ground_state": {"method": "r²SCAN", "program": "dft", "energy_above_hull_meV_per_atom": 0, "magnetic_order": "none"}, "notes_on_the_results": {"notes": ["At Nb, a coarser mesh of k-points changes the gradient by 10%.", "By Löwdin's projections, Nb's d orbitals hold 4.16 electrons, and dxy + dx²−y² − (dxz + dyz)/2 − dz² is −0.03, with z along the axis of Vzz. These counts move charge from anions to cations, so they compare only between sites with like neighbours, and to about 0.03 electron. A positive imbalance makes Vzz more positive, but uneven p orbitals, which aren't counted, often outweigh it.", "At Rh, Zn1, Zn2 and Zn3, a coarser mesh of k-points may change the gradient by up to a quarter, or by 0.04 × 10²¹ V/m² where it is small."]}, "run_times": {"this_property": ["r²SCAN single point with electric field gradients (8 atoms, 3,528 k-points): 16 s on 16 vCPUs (AMD EPYC).", "r²SCAN single point with electric field gradients (8 atoms, 1,694 k-points): 25 s on 4 vCPUs (AMD EPYC).", "r²SCAN single point (8 atoms, 768 k-points): 21 s on 4 vCPUs (AMD EPYC).", "Together these used 7.3 vCPU-minutes."]}}